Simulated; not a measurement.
{"formula": "C14H14Br2N4Pb", "space_group": "P2/c", "property": "electric field gradients and quadrupole couplings", "method": {"name": "r²SCAN+rVV10", "program": "dft", "known_error": "In our tests on 74 crystals, 83 quadrupole couplings of various elements lay typically 10% from the measured ones, and within 25% four times in five, though small ones can be far off."}, "notes": ["The gradients are for atoms at rest. Vzz is the tensor's principal value of largest size. A coupling is the size of eQVzz/h, for the isotope's tabulated quadrupole moment Q (Stone, IAEA, INDC(NDS)-0833, 2021). A site's number counts its element's sites in the structure's order.", "Spin–orbit coupling is left out, which can move the gradients at and beside Pb. In our tests it moved some heavy elements' by next to nothing, and Bi's in Bi₂Se₃ by over half.", "We haven't compared a gradient at Pb with measurement, so the known error doesn't cover it.", "Our tests had no ²H, and no ¹⁴N in a molecule. Where water or a CH₃, NH₃ or NH₄ group turns, a measured coupling is an average, and can be far smaller.", "The remaining notes are on the crystal's structure and ground state.", "Without spin–orbit coupling, the gap in r²SCAN+rVV10 of a halide of Tl or Pb is typically about 10% too narrow."], "caution": "Some of these results are doubtful; see the notes after them.", "values": {"sites": {"Pb": {"Vzz_1e21_V_per_m2": 2.44, "asymmetry": 0.91}, "C1": {"Vzz_1e21_V_per_m2": 3.11, "asymmetry": 0.7}, "C2": {"Vzz_1e21_V_per_m2": 3.19, "asymmetry": 0.11}, "C3": {"Vzz_1e21_V_per_m2": 2.93, "asymmetry": 0.76}, "C4": {"Vzz_1e21_V_per_m2": 3.36, "asymmetry": 0.32}, "C5": {"Vzz_1e21_V_per_m2": 2.95, "asymmetry": 0.1}, "C6": {"Vzz_1e21_V_per_m2": 0.94, "asymmetry": 0.73}, "C7": {"Vzz_1e21_V_per_m2": 2.71, "asymmetry": 0.25}, "N1": {"Vzz_1e21_V_per_m2": -7.91, "asymmetry": 0.26, "isotope": "14N", "quadrupole_coupling_size_MHz": 3.91, "highest_NQR_line_MHz": 3.18}, "N2": {"Vzz_1e21_V_per_m2": -9.19, "asymmetry": 0.31, "isotope": "14N", "quadrupole_coupling_size_MHz": 4.54, "highest_NQR_line_MHz": 3.76}, "H1": {"Vzz_1e21_V_per_m2": 2.74, "asymmetry": 0.08, "isotope": "2H", "quadrupole_coupling_size_MHz": 0.189, "highest_NQR_line_MHz": 0.146}, "H2": {"Vzz_1e21_V_per_m2": 2.79, "asymmetry": 0.07, "isotope": "2H", "quadrupole_coupling_size_MHz": 0.193, "highest_NQR_line_MHz": 0.148}, "H3": {"Vzz_1e21_V_per_m2": 2.75, "asymmetry": 0.08, "isotope": "2H", "quadrupole_coupling_size_MHz": 0.19, "highest_NQR_line_MHz": 0.147}, "H4": {"Vzz_1e21_V_per_m2": 2.7, "asymmetry": 0.03, "isotope": "2H", "quadrupole_coupling_size_MHz": 0.186, "highest_NQR_line_MHz": 0.141}, "H5": {"Vzz_1e21_V_per_m2": 2.89, "asymmetry": 0.04, "isotope": "2H", "quadrupole_coupling_size_MHz": 0.2, "highest_NQR_line_MHz": 0.152}, "H6": {"Vzz_1e21_V_per_m2": 2.81, "asymmetry": 0.03, "isotope": "2H", "quadrupole_coupling_size_MHz": 0.194, "highest_NQR_line_MHz": 0.147}, "H7": {"Vzz_1e21_V_per_m2": 2.83, "asymmetry": 0.03, "isotope": "2H", "quadrupole_coupling_size_MHz": 0.196, "highest_NQR_line_MHz": 0.148}, "Br": {"Vzz_1e21_V_per_m2": -9.9, "asymmetry": 0.51, "Vzz_axis": "at 74° to the line to its nearest atom, an H", "isotope": "79Br", "quadrupole_coupling_size_MHz": 73.9, "highest_NQR_line_MHz": 38.5}}}, "structure": {"cell": {"a": 15.198, "b": 4.114, "c": 16.477, "beta": 117.26}, "sites": [["Pb", "2e", 0, 0.1483, 0.25], ["C", "4g", 0.1302, 0.0537, 0.9847], ["C", "4g", 0.2045, 0.0971, 0.0731], ["C", "4g", 0.2341, 0.2295, 0.4441], ["C", "4g", 0.2982, 0.0321, 0.5978], ["C", "4g", 0.3124, 0.1982, 0.5304], ["C", "4g", 0.3584, 0.1725, 0.2616], ["C", "4g", 0.3786, -0.0055, 0.6914], ["N", "4g", 0.144, 0.1066, 0.421], ["N", "4g", 0.4634, 0.1143, 0.707], ["H", "4g", 0.0567, 0.1532, 0.9636], ["H", "4g", 0.1879, 0.2305, 0.1211], ["H", "4g", 0.2423, 0.3597, 0.3905], ["H", "4g", 0.294, 0.0633, 0.2641], ["H", "4g", 0.3839, 0.3024, 0.5465], ["H", "4g", 0.3403, 0.4286, 0.2444], ["H", "4g", 0.4227, -0.1572, 0.8283], ["Br", "4g", 0.1166, 0.3496, 0.7069]], "relaxed_in": "r²SCAN+rVV10", "starting_structure": "a measured one from the Crystallography Open Database"}, "ground_state": {"method": "r²SCAN+rVV10", "program": "dft", "energy_above_hull_meV_per_atom": 220, "magnetic_order": "none"}, "notes_on_the_results": {"notes": ["By Löwdin's projections, Br's p orbital along the axis of Vzz holds 1.93 electrons, and the two across it 1.79 each on average. These counts move charge from anions to cations, so they compare only between sites with like neighbours, and to about 0.03 electron. In our tests an imbalance of under 0.2 electron followed the gradient poorly.", "Where the asymmetry is near 1, Vzz's sign and axis say little."]}, "run_times": {"this_property": ["r²SCAN+rVV10 single point with electric field gradients (70 atoms, 48 k-points): 41 s on 16 vCPUs (AMD EPYC).", "r²SCAN+rVV10 single point (70 atoms, 48 k-points): 49 s on 16 vCPUs (AMD EPYC).", "Together these used 24 vCPU-minutes."]}}